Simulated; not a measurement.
{"formula": "HoCuAs2", "space_group": "P4/nmm", "property": "plasma frequency and Fermi velocity", "method": {"name": "r²SCAN", "program": "Our DFT code and BoltzTraP2 26.3.1", "known_error": "In our tests on 28 metals, its plasma frequencies missed the measured ones by 13% in the median and were mostly too high, most of all in the magnets Fe and FeSn, at 1.7 and 2.6 times the measured."}, "notes": ["BoltzTraP2 interpolated the bands from 5950 irreducible k-points. The sums over the Fermi surface are at 300 K, without spin–orbit coupling. The plasma frequency is Drude's, unscreened. All electrons are taken to have one mean free path λ, which isn't calculated. Correlations that make electrons heavier are left out.", "The remaining notes are on the crystal's structure and ground state.", "Ho is calculated as trivalent, with its 4f electrons held in the core, so their moment and levels are left out. Its PAW file is pslibrary's, regenerated with an added f projector that was set by agreement with VASP."], "values": {"plasma_frequency_eV": 5.46, "rms_fermi_velocity_1e5_m_per_s": 11.1, "resistivity_times_mean_free_path_1e-16_ohm_m2": 20.3, "lowest_plasma_frequency_eV": 1.24, "highest_plasma_frequency_eV": 6.63, "resistivity_times_mean_free_path_along_best_axis_1e-16_ohm_m2": 13.9, "resistivity_times_mean_free_path_along_worst_axis_1e-16_ohm_m2": 281}, "structure": {"origin_choice": 2, "cell": {"a": 3.867, "c": 9.837}, "sites": [["Ho", "2c", 0.25, 0.25, 0.2645], ["Cu", "2a", 0.75, 0.25, 0], ["As", "2b", 0.75, 0.25, 0.5], ["As", "2c", 0.25, 0.25, 0.8405]], "relaxed_in": "r²SCAN", "starting_structure": "a calculated one from the Materials Project"}, "ground_state": {"method": "r²SCAN", "program": "our DFT code", "energy_above_hull_meV_per_atom": 0, "magnetic_order_without_4f_moments": "none"}, "notes_on_the_results": {"notes": ["The plasma frequency is 6.63 eV in the ab plane and 1.24 along c, with a root mean square of 5.46. On their own k-mesh, these sums have 0.17 states per eV and atom at the Fermi level.", "The resistivity times λ is 13.9 × 10⁻¹⁶ Ω m² in the ab plane and 281 along c, with a harmonic mean of 20.3."]}, "run_times": {"this_property": ["Our DFT code, r²SCAN single point with band energies, 2 runs (8 atoms, 294 k-points): 17 s (bands at 60 k-points) and 21 s (bands at 147 k-points) on 4 vCPUs (AMD EPYC).", "Our DFT code, r²SCAN single point with band energies, 13 runs (8 atoms, 294 k-points): from 12 s (bands at 320 k-points) to 32 s (bands at 1,488 k-points) on 16 vCPUs (AMD EPYC), summing to 4.3 min.", "BoltzTraP2, band interpolation and Boltzmann transport, 5 runs (8 atoms, 4 bands): from 8 s (60 irreducible k-points) to 52 s (2,142 irreducible k-points) on 4 vCPUs (AMD EPYC), summing to 96 s.", "BoltzTraP2, band interpolation and Boltzmann transport (8 atoms, 4 bands, 5,950 irreducible k-points): 4.5 min on 32 vCPUs (AMD EPYC).", "Together these used 3.7 vCPU-hours."]}}